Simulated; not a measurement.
{"formula": "Cr5Si3", "space_group": "I4/mcm", "property": "dilute substitutional solute", "of": {"solute": "P"}, "method": {"name": "r²SCAN supercell, relaxed in a fixed cell and corrected for its strain", "program": "dft", "known_error": "In pure non-magnetic metals, plain r²SCAN missed 22 measured heats of solution by 0.13 eV on average and up to 0.5, 32 changes of volume by 0.6 Å³ and up to 3.8, with transition metals' the worst, and 18 bindings with a vacancy by 0.07 eV and up to 0.2, and all three heats at saturation were 0.3 to 0.7 eV too high; no compound was checked; no magnet was checked in this functional."}, "notes": ["One atom of P took the place of one of Si or Cr in an antiferromagnetic supercell of 64 atoms that repeats every 9.3 Å, and the atoms were relaxed in the fixed cell. Each of five unlike sites was calculated.", "An element's sites are numbered in the order in which the structure lists them.", "The remaining notes are on the crystal's structure and ground state.", "A real form can lie above another if it is made at high pressure or temperature. DFT can also misrank two forms, as r²SCAN puts rutile above anatase, and hcp Co above bcc.", "r²SCAN puts the magnetic metals Cr, Fe and Co too low in energy beside many of their compounds, so one that has been made can seem unstable, most of all where that element is among its competing phases.", "r²SCAN can give a metal moments that are too large, or that the real one lacks, and can choose the wrong order."], "caution": "The crystal's structure or ground state is in some doubt; see the notes after the results.", "values": {"replaces": "Si", "site": ["Si", "8h", 0.1647, 0.6647, 0], "heat_of_solution_from_its_element_eV": -0.8, "chemical_potential_of_the_replaced_atom_for_that_heat_from_its_element_eV": -0.35, "heat_of_solution_at_saturation_eV": 0.25, "change_of_volume_Å3_per_solute_atom": -1.5}, "structure": {"cell": {"a": 9.172, "c": 4.637}, "sites": [["Cr", "4b", 0, 0.5, 0.25], ["Cr", "16k", 0.078, 0.2262, 0], ["Si", "4a", 0, 0, 0.25], ["Si", "8h", 0.1647, 0.6647, 0]], "relaxed_in": "r²SCAN", "starting_structure": "a measured one from the Crystallography Open Database"}, "ground_state": {"method": "r²SCAN", "program": "dft", "energy_above_hull_meV_per_atom": 26, "magnetic_order": "antiferromagnetic"}, "notes_on_the_results": {"notes": ["Its heat of solution on Si2 is −0.80 eV, counted from black P (space group Cmce; measured enthalpies usually start from red P or else from white P, which lies higher), so dissolving it gives off heat. That is for the growth of the host that favours the solute most, with a chemical potential, counted from the element at 0 K, of −0.35 eV for Si, in equilibrium with solid Cr₃Si from the Materials Project and solid CrSi₂ from the Materials Project. The heat would be −0.52 eV on Si1, 0.69 eV on Cr1, 1.19 eV on Cr2 and 1.22 eV on Cr2, in the growth that favours each. At saturation the heat on Si2 is 0.25 eV, with chemical potentials, counted from the elements at 0 K, of −1.05 eV for P and −0.35 eV for Si, in equilibrium with solid Cr₃Si from the Materials Project, solid CrSi₂ from the Materials Project and solid CrP from the Materials Project. The higher the heat at saturation, the less dissolves.", "With the P on Si2, relaxing moves the nearest atoms: 10 Cr by 0.02 Å inwards on average. The P ends 0.04 Å off the site, and as nearest neighbours has 10 Cr at 2.36 to 2.67 Å. By the cell's stress and the host's bulk modulus, each atom of P would shrink the crystal by 1.5 Å³, or 12% of a mean atom's volume. The P itself has next to no moment. The cell has a net moment of 0.25 μB.", "On Si1 the P would change the volume by −2.5 Å³, and has 2 Si at 2.32 Å and 8 Cr at 2.43 to 2.48 Å. On Cr1 it would change the volume by +1.2 Å³, ends 0.52 Å off the site, and has 5 Cr at 2.28 to 2.60 Å and 3 Si at 2.29 to 2.62 Å.", "With the P on Cr2, a check fails. It changes the moments of atoms over 5.2 Å away by up to 1.7 μB, so the supercell has left the crystal's magnetic state. With the P on Cr2, a check fails. It changes the moments of atoms over 5.1 Å away by up to 0.5 μB, so the supercell has left the crystal's magnetic state. That bears only on a much dearer site's figure.", "No site between the atoms was calculated. Each cell was relaxed again after the P had been pushed 0.3 Å off its place, so that no symmetry could hold it. That lowered the cell's energy by 0.14 eV for the lone P on Cr1, and the results above are for that form. A lower form may still have been missed. Zero-point motion and the entropy of vibrations are left out.", "The remaining notes are on the crystal's structure and ground state.", "The crystal lies 26 meV per atom above another structure of this formula, one built by analogy with a form of Mn₅Si₃, in space group P6_3/mcm.", "In its magnetic order, a distortion strains the crystal by up to 0.6% and shifts atoms by up to 0.04 Å, which is averaged out in the structure that is given."]}, "run_times": {"this_property": ["Choice of a supercell: 3 s on 16 vCPUs (AMD EPYC).", "r²SCAN single point (16 atoms, 960 k-points, spin-polarised): 3.1 min on 16 vCPUs (AMD EPYC).", "r²SCAN single point, 8 runs (spin-polarised): from 99 s (16 atoms, 960 k-points) to 12 min (64 atoms, 240 k-points) on 16 vCPUs (AMD EPYC), summing to 54 min.", "r²SCAN relaxation in a fixed cell, 16 runs (64 atoms, 3×3×3 k-mesh, spin-polarised): from 1.8 min (6 steps) to 11 min (14 steps) on 16 vCPUs (AMD EPYC), summing to 59 min.", "Together these used 31 vCPU-hours.", "Its runs, timed or not, include those on the perfect crystal, but not any shared ones behind its elements' energies and its competing phases."]}}